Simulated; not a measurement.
{"material": "amorphous SiO₂/largely crystalline HfO₂ with an oxide layer of Lu", "family": "dipole layers between amorphous silica and largely crystalline hafnia", "design": {"dopant": "Lu", "codopant": null, "share": 50}, "added_cations_1e14_per_cm2": {"Lu": 7.26}, "method": "Learned potentials made this structure. NEP89 quenched the two films, and PET-MAD relaxed them, and then, with every mass set to 25 u, melted the middle of the stack at 5000 K, held it at 3200 K for 4.5 ps, cooled it to 1400 K in 9 ps and then to 100 K, and relaxed it. r²SCAN at 500 eV (PAW, Γ point, dipole correction) then relaxed it for up to 12 steps, towards 0.12 eV/Å. Atoms tagged 0 stayed where the potentials put them, and those tagged 2 moved as one body. The undoped stacks' and crystalline oxides' values were calculated beforehand in the DFT code, with the same PAW files. A threshold shift is the vacuum step of a blank, which is the same stack with a layer of HfO₂, less this stack's.", "check_against_measurements": "This method missed its check: for six elements, differences between mean shifts were 0.32 V off, where 0.25 was allowed and predicting no change gives 0.44. That supports a large change's direction, and not its size. The other quantities are unchecked. No measured shift was compared for Lu.", "limits": "There is no silicon channel, gate metal or fixed charge, and the layer was put at the interface by hand. The potentials have no explicit long-range electrostatics. PET-MAD's energies favour large dipoles more than r²SCAN's do, so it probably exaggerates differences between layers. The slab's free faces can set its gap. The melt's height is fixed by an assumed volume for each oxide, which the added thickness mostly repeats.", "note": "This is one small glass. Its step scatters from glass to glass by 0.6 to 1.2 V, depending on the layer, so only the mean of many is a prediction. A state's shares are as the DFT code divides it among the atoms, and another division would give other shares.", "zero_of_the_shifts": "The blank only adds HfO₂ to HfO₂, which should shift nothing, yet its vacuum step lies 0.26 ± 0.05 V from that of the stack with no layer, for an unknown cause. So the zero of these shifts is unsure by about that much, and those from the blank were mostly more negative than the measured ones. This layer's mean shift is negative from the blank and positive from the stack with no layer, so the calculation doesn't show which way it moves a threshold.", "threshold_shift_of_all_cells_V": {"mean": -0.252, "standard_error": 0.076, "cells": 128, "mean_from_the_stack_with_no_layer": 0.013}, "r2SCAN": {"vacuum_step_hafnia_less_silica_eV": -2.647, "slab_gap_eV": 3.034, "highest_filled_state_shares": {"O": 0.94, "Si": 0.06, "Hf": 0.0, "Lu": 0.0}, "lowest_empty_state_shares": {"O": 0.39, "Si": 0.0, "Hf": 0.6, "Lu": 0.0}, "threshold_shift_V": 1.672, "largest_force_left_eV_per_angstrom": 1.059, "dopants": {"Lu": {"effective_coordination_number": 5.34, "oxygen_bond_angstrom": 2.212, "share_of_its_oxygens_on_Si": 0.5, "share_of_its_oxygens_on_Hf": 0.5}}, "Si_O_Si_bridges": 43, "oxygens_on_one_Si": 11, "O_O_bonds": 0}, "structure_from_the_learned_potentials": {"cell_angstrom": [10.5, 10.5, 29.0], "elements": "O O O O O O Si O Si Si Si O O O O O Si Si Si O O O O O O Si Si Si O O O Si O O O O Si O O O O Si O O O O Si Si O O Si Si O O Si O O O O O Si Si Si Si O O O Si O O O Si O O Hf O O Hf O Hf O O O Hf O Hf O O O O Hf O Hf Hf Hf Hf O O O O O O Hf O O O Hf O Hf O O O O Hf O O Hf Hf O O O Hf O O Hf O Hf O O O Hf Hf O O O Hf Hf O O O O Hf O O Lu O O Lu O Lu Lu O Lu O O O Lu O Lu O O O O Lu", "tags": "10111001101101000101001001100010000101111001000010001111001111100101010121112212222122111221211121121122211112112222121221122112211122122111222111111111111111111111", "positions_angstrom": [[8.485, 2.672, 9.848], [5.072, 6.774, 6.396], [6.034, 5.741, 9.504], [8.683, 4.334, 12.072], [1.952, 8.131, 11.428], [7.881, 7.636, 6.059], [1.552, 8.604, 6.402], [5.583, 7.592, 11.036], [4.51, 5.144, 9.562], [4.148, 9.952, 6.234], [6.295, 9.593, 13.249], [3.464, 5.837, 10.659], [2.979, 3.093, 6.303], [2.578, 5.671, 15.212], [3.766, 5.393, 8.126], [9.77, 1.144, 8.491], [4.413, 2.364, 6.535], [8.365, 9.304, 10.926], [8.202, 1.289, 8.895], [4.742, 3.635, 10.035], [1.189, 4.68, 7.885], [5.832, 3.13, 6.227], [1.832, 10.392, 12.154], [2.469, 7.542, 7.266], [9.342, 5.638, 5.338], [1.983, 6.532, 10.993], [0.956, 2.899, 12.762], [9.357, 4.074, 5.785], [6.7, 7.83, 8.251], [0.802, 9.751, 7.265], [1.169, 6.661, 9.627], [0.252, 5.694, 8.746], [4.373, 0.968, 5.687], [9.897, 6.681, 7.746], [2.63, 5.498, 5.803], [8.007, 7.759, 10.445], [3.447, 0.871, 8.688], [7.329, 9.881, 12.041], [0.882, 9.792, 9.737], [6.5, 1.428, 9.72], [9.463, 6.154, 14.121], [7.42, 2.819, 6.507], [1.883, 1.278, 8.505], [5.655, 5.316, 12.783], [0.444, 3.66, 5.697], [4.423, 2.023, 8.123], [1.805, 4.212, 6.428], [0.62, 0.262, 8.504], [6.697, 10.414, 14.581], [3.784, 10.035, 7.827], [9.432, 7.019, 6.206], [6.34, 7.835, 6.673], [4.721, 10.075, 12.98], [9.932, 4.814, 9.819], [6.605, 7.25, 9.778], [1.458, 5.814, 12.302], [8.34, 2.939, 5.099], [7.462, 1.465, 7.44], [3.966, 7.062, 13.034], [3.926, 1.084, 10.292], [5.329, 2.155, 10.446], [9.187, 4.67, 13.618], [5.51, 6.929, 12.554], [3.541, 6.37, 6.851], [8.438, 3.956, 7.183], [8.275, 10.245, 9.636], [2.795, 9.296, 5.529], [9.382, 3.603, 10.758], [5.598, 9.187, 6.109], [9.85, 9.204, 11.667], [0.24, 7.899, 5.662], [0.901, 9.423, 11.268], [7.779, 3.054, 21.883], [0.708, 1.12, 16.632], [2.803, 6.552, 19.789], [8.99, 4.701, 20.289], [7.778, 10.055, 21.884], [3.94, 1.3, 22.38], [0.186, 4.888, 16.665], [1.275, 6.549, 23.476], [7.822, 1.302, 23.841], [10.307, 6.551, 22.082], [10.306, 3.051, 22.084], [7.61, 2.991, 19.83], [2.569, 4.8, 23.852], [1.275, 3.049, 23.476], [0.732, 10.31, 19.042], [5.741, 5.097, 15.932], [8.978, 1.332, 20.178], [7.822, 4.802, 23.839], [6.529, 3.049, 23.47], [1.337, 7.987, 19.751], [9.192, 4.8, 22.368], [2.66, 3.215, 19.584], [3.909, 5.075, 16.52], [7.368, 10.139, 19.595], [0.129, 1.3, 23.896], [8.787, 2.985, 18.054], [4.874, 8.802, 16.053], [5.382, 1.299, 23.901], [3.484, 0.729, 15.644], [5.356, 2.299, 12.118], [1.275, 10.049, 23.476], [0.128, 4.801, 23.898], [2.528, 6.553, 21.894], [6.85, 4.719, 18.873], [10.269, 4.627, 18.497], [3.898, 3.481, 14.62], [5.468, 0.355, 16.061], [10.305, 10.05, 22.085], [6.001, 10.21, 17.955], [3.282, 1.323, 20.088], [5.053, 10.05, 22.089], [6.529, 6.549, 23.469], [2.57, 1.303, 23.853], [5.382, 8.299, 23.901], [4.887, 8.439, 17.927], [9.192, 1.3, 22.368], [1.679, 8.494, 14.735], [2.527, 3.054, 21.893], [7.78, 6.554, 21.883], [7.707, 6.436, 19.728], [1.465, 5.141, 19.373], [2.57, 8.302, 23.85], [3.941, 8.3, 22.379], [8.812, 10.079, 18.196], [10.166, 8.447, 18.721], [5.382, 4.8, 23.901], [7.821, 8.301, 23.838], [0.401, 8.175, 16.933], [2.508, 9.926, 19.822], [10.065, 1.281, 18.285], [0.128, 8.299, 23.898], [5.053, 3.05, 22.089], [6.2, 2.282, 15.992], [6.529, 10.049, 23.47], [9.193, 8.3, 22.368], [9.25, 6.526, 18.458], [8.802, 8.347, 20.277], [3.824, 6.58, 17.963], [5.054, 6.549, 22.087], [3.94, 4.799, 22.38], [2.527, 10.056, 21.894], [3.814, 4.778, 20.274], [3.378, 1.369, 12.503], [8.031, 3.952, 14.565], [2.422, 3.292, 12.132], [1.819, 9.758, 16.356], [1.522, 1.772, 13.808], [2.213, 2.434, 15.711], [0.594, 6.626, 15.345], [6.516, 7.98, 19.171], [2.999, 8.826, 13.251], [3.2, 9.559, 18.002], [6.451, 1.435, 19.799], [0.765, 2.76, 19.027], [7.322, 3.917, 16.603], [6.357, 7.962, 13.471], [5.983, 3.492, 13.882], [0.141, 3.869, 13.791], [0.017, 2.628, 11.468], [3.198, 3.48, 17.586], [3.875, 8.343, 20.219], [3.247, 5.032, 13.159]]}, "structure_after_r2SCAN": {"cell_angstrom": [10.5, 10.5, 29.0], "elements": "O O O O O O Si O Si Si Si O O O O O Si Si Si O O O O O O Si Si Si O O O Si O O O O Si O O O O Si O O O O Si Si O O Si Si O O Si O O O O O Si Si Si Si O O O Si O O O Si O O Hf O O Hf O Hf O O O Hf O Hf O O O O Hf O Hf Hf Hf Hf O O O O O O Hf O O O Hf O Hf O O O O Hf O O Hf Hf O O O Hf O O Hf O Hf O O O Hf Hf O O O Hf Hf O O O O Hf O O Lu O O Lu O Lu Lu O Lu O O O Lu O Lu O O O O Lu", "tags": "10111001101101000101001001100010000101111001000010001111001111100101010121112212222122111221211121121122211112112222121221122112211122122111222111111111111111111111", "positions_angstrom": [[8.36, 2.752, 9.682], [5.072, 6.774, 6.396], [6.094, 5.723, 9.492], [8.455, 4.279, 11.921], [2.258, 8.173, 11.299], [7.881, 7.636, 6.059], [1.552, 8.604, 6.402], [5.655, 7.609, 10.989], [4.576, 5.106, 9.514], [4.148, 9.952, 6.234], [6.719, 9.34, 13.406], [3.512, 5.772, 10.63], [2.979, 3.093, 6.303], [2.664, 5.418, 14.894], [3.766, 5.393, 8.126], [9.77, 1.144, 8.491], [4.413, 2.364, 6.535], [8.574, 9.222, 10.933], [8.202, 1.289, 8.895], [4.806, 3.596, 9.992], [1.189, 4.68, 7.885], [5.832, 3.13, 6.227], [2.037, 10.338, 12.224], [2.469, 7.542, 7.266], [9.342, 5.638, 5.338], [2.085, 6.588, 10.95], [0.865, 2.963, 12.499], [9.357, 4.074, 5.785], [6.7, 7.83, 8.251], [0.802, 9.751, 7.265], [1.177, 6.637, 9.648], [0.252, 5.694, 8.746], [4.373, 0.968, 5.687], [9.897, 6.681, 7.746], [2.63, 5.498, 5.803], [8.104, 7.714, 10.409], [3.447, 0.871, 8.688], [7.662, 9.763, 12.19], [0.97, 9.862, 9.775], [6.512, 1.308, 9.717], [9.128, 6.037, 14.059], [7.42, 2.819, 6.507], [1.883, 1.278, 8.505], [5.698, 5.202, 12.58], [0.444, 3.66, 5.697], [4.423, 2.023, 8.123], [1.805, 4.212, 6.428], [0.62, 0.262, 8.504], [7.151, 9.792, 14.915], [3.784, 10.035, 7.827], [9.432, 7.019, 6.206], [6.34, 7.835, 6.673], [5.209, 10.128, 13.386], [9.854, 4.883, 9.798], [6.68, 7.239, 9.753], [1.55, 5.93, 12.31], [8.34, 2.939, 5.099], [7.462, 1.465, 7.44], [4.085, 6.995, 12.953], [3.928, 1.027, 10.274], [5.306, 2.058, 10.366], [9.019, 4.58, 13.435], [5.6, 6.828, 12.446], [3.541, 6.37, 6.851], [8.438, 3.956, 7.183], [8.38, 10.252, 9.73], [2.795, 9.296, 5.529], [9.246, 3.64, 10.614], [5.598, 9.187, 6.109], [10.074, 9.037, 11.646], [0.24, 7.899, 5.662], [1.125, 9.396, 11.279], [7.68, 2.47, 21.443], [0.395, 0.621, 16.143], [2.723, 5.972, 19.336], [8.905, 4.135, 19.855], [7.679, 9.471, 21.444], [3.841, 0.716, 21.94], [0.505, 4.068, 16.229], [1.176, 5.965, 23.036], [7.723, 0.718, 23.4], [10.208, 5.967, 21.642], [10.207, 2.467, 21.644], [7.542, 2.388, 19.428], [2.47, 4.216, 23.412], [1.176, 2.465, 23.036], [0.657, 9.711, 18.449], [5.739, 4.723, 15.641], [8.974, 0.849, 19.784], [7.723, 4.218, 23.399], [6.43, 2.465, 23.03], [1.222, 7.413, 19.308], [9.093, 4.216, 21.928], [2.586, 2.635, 19.183], [3.876, 4.494, 16.09], [7.174, 9.412, 19.079], [0.03, 0.716, 23.456], [8.725, 2.46, 17.641], [4.519, 8.419, 15.5], [5.284, 0.715, 23.461], [3.203, 0.39, 15.074], [5.326, 2.201, 12.026], [1.176, 9.465, 23.036], [0.029, 4.217, 23.458], [2.43, 5.969, 21.454], [6.725, 4.118, 18.515], [10.274, 4.031, 17.997], [3.848, 3.199, 14.348], [5.361, -0.017, 15.567], [10.206, 9.465, 21.645], [5.824, 9.645, 17.475], [3.177, 0.726, 19.676], [4.954, 9.466, 21.648], [6.43, 5.964, 23.029], [2.471, 0.719, 23.413], [5.283, 7.714, 23.461], [4.727, 7.911, 17.345], [9.093, 0.716, 21.928], [1.635, 8.204, 14.305], [2.428, 2.47, 21.453], [7.681, 5.97, 21.443], [7.642, 5.846, 19.275], [1.358, 4.539, 19.039], [2.471, 7.718, 23.41], [3.842, 7.715, 21.939], [8.685, 9.47, 17.797], [10.083, 7.832, 18.208], [5.283, 4.215, 23.461], [7.722, 7.717, 23.398], [0.383, 7.543, 16.476], [2.38, 9.332, 19.391], [9.889, 0.702, 17.914], [0.029, 7.714, 23.458], [4.954, 2.466, 21.648], [6.067, 1.893, 15.626], [6.43, 9.464, 23.03], [9.094, 7.716, 21.928], [9.176, 5.866, 17.951], [8.701, 7.7, 19.805], [3.726, 6.042, 17.54], [4.955, 5.965, 21.647], [3.841, 4.215, 21.94], [2.428, 9.472, 21.454], [3.735, 4.215, 19.852], [3.356, 1.444, 12.728], [8.073, 3.605, 14.376], [2.362, 3.251, 11.932], [1.616, 9.348, 16.015], [1.233, 1.844, 13.599], [1.729, 2.175, 15.593], [0.692, 6.284, 14.619], [6.404, 7.393, 18.646], [3.322, 8.836, 13.369], [3.104, 9.051, 17.578], [6.421, 0.802, 19.355], [0.725, 2.147, 18.528], [7.251, 3.459, 16.336], [6.574, 7.704, 13.39], [6.027, 3.377, 13.627], [0.102, 4.081, 13.422], [-0.109, 2.653, 11.262], [3.179, 2.947, 17.259], [3.753, 7.777, 19.794], [3.359, 4.924, 12.886]]}, "run_times": ["melt and quench of 2 cells with the learned potential PET-MAD, 64 runs (164 atoms): 2,737 to 4,659 s each on 4 vCPUs (AMD EPYC, Intel Xeon).", "r²SCAN relaxation, 128 runs (164 atoms): 130 to 1,307 s each on 16 vCPUs (AMD EPYC, Intel Xeon).", "HSE06 single point, 4 runs (164 atoms): 473 to 563 s each on 16 vCPUs (AMD EPYC)."]}